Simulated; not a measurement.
{"formula": "ZrTi2Ni3PdAs4", "space_group": "Pm", "property": "electric field gradients and quadrupole couplings", "method": {"name": "r²SCAN", "program": "our DFT code", "known_error": "In our tests on 74 crystals, 83 quadrupole couplings of various elements lay typically 10% from the measured ones, and within 25% four times in five, though small ones can be far off."}, "notes": ["The gradients are for atoms at rest. Vzz is the tensor's principal value of largest size. A coupling is the size of eQVzz/h, for the isotope's tabulated quadrupole moment Q (Stone, IAEA, INDC(NDS)-0833, 2021). A site's number counts its element's sites in the structure's order."], "caution": "Some of these results are doubtful; see the notes after them.", "values": {"sites": {"Zr": {"Vzz_1e21_V_per_m2": -4.13, "asymmetry": 0.12, "isotope": "91Zr", "quadrupole_coupling_size_MHz": 17.6, "highest_NQR_line_MHz": 5.26}, "Ti1": {"Vzz_1e21_V_per_m2": -1.9, "asymmetry": 0.17, "isotope": "49Ti", "quadrupole_coupling_size_MHz": 11.4, "highest_NQR_line_MHz": 2.43}, "Ti2": {"Vzz_1e21_V_per_m2": 2.76, "asymmetry": 0.87, "isotope": "49Ti", "quadrupole_coupling_size_MHz": 16.5, "highest_NQR_line_MHz": 3.25}, "Ni1": {"Vzz_1e21_V_per_m2": -1.74, "asymmetry": 0.91, "isotope": "61Ni", "quadrupole_coupling_size_MHz": 6.8, "highest_NQR_line_MHz": 3.84}, "Ni2": {"Vzz_1e21_V_per_m2": -1.05, "asymmetry": 0.35, "isotope": "61Ni", "quadrupole_coupling_size_MHz": 4.13, "highest_NQR_line_MHz": 2.11}, "Ni3": {"Vzz_1e21_V_per_m2": 3.88, "asymmetry": 0.12, "isotope": "61Ni", "quadrupole_coupling_size_MHz": 15.2, "highest_NQR_line_MHz": 7.62}, "Pd": {"Vzz_1e21_V_per_m2": null}, "As1": {"Vzz_1e21_V_per_m2": 3.02, "asymmetry": 0.95, "Vzz_axis": "along a", "isotope": "75As", "quadrupole_coupling_size_MHz": 22.7, "highest_NQR_line_MHz": 12.9}, "As2": {"Vzz_1e21_V_per_m2": -14.2, "asymmetry": 0.21, "Vzz_axis": "at 49° to its shortest bond (to Ni)", "isotope": "75As", "quadrupole_coupling_size_MHz": 107, "highest_NQR_line_MHz": 53.9}, "As3": {"Vzz_1e21_V_per_m2": 11.1, "asymmetry": 0.06, "Vzz_axis": "towards a neighbouring Pd", "isotope": "75As", "quadrupole_coupling_size_MHz": 83.4, "highest_NQR_line_MHz": 41.7}, "As4": {"Vzz_1e21_V_per_m2": 4.87, "asymmetry": 0.21, "Vzz_axis": "at 56° to its shortest bond (to Ni)", "isotope": "75As", "quadrupole_coupling_size_MHz": 36.6, "highest_NQR_line_MHz": 18.4}}}, "structure": {"cell": {"a": 6.415, "b": 3.761, "c": 7.124, "beta": 91.25}, "sites": [["Zr", "1a", 0, 0, 0], ["Ti", "1a", 0.4914, 0, 0.8499], ["Ti", "1b", 0.5517, 0.5, 0.4768], ["Ni", "1a", 0.4161, 0, 0.2225], ["Ni", "1a", 0.872, 0, 0.6193], ["Ni", "1b", 0.6636, 0.5, 0.1114], ["Pd", "1b", 0.1692, 0.5, 0.7199], ["As", "1a", 0.2743, 0, 0.5217], ["As", "1a", 0.7823, 0, 0.3042], ["As", "1b", 0.2944, 0.5, 0.0648], ["As", "1b", 0.7668, 0.5, 0.7918]], "relaxed_in": "r²SCAN", "starting_structure": "a calculated one from the Open Quantum Materials Database"}, "ground_state": {"method": "r²SCAN", "program": "our DFT code", "energy_above_hull_meV_per_atom": 36, "magnetic_order": "none"}, "notes_on_the_results": {"notes": ["In 10²¹ V/m², Vzz comes out as +1.77 (asymmetry 0.48) at Pd. That isn't given as a value, since it's what is left of large parts that cancel, on which our codes have disagreed.", "By Löwdin's projections, As2's p orbital along the axis of Vzz holds 1.38 electrons, and the two across it 1.26 each on average; As3's p orbital along the axis of Vzz holds 1.25 electrons, and the two across it 1.34 each on average; As4's p orbital along the axis of Vzz holds 1.31 electrons, and the two across it 1.34 each on average. These counts move charge from anions to cations, so they compare only between sites with like neighbours, and to about 0.03 electron. In our tests an imbalance of under 0.2 electron followed the gradient poorly.", "The gradient at Ni1, Ni2 and Ni3 is less sure than the known error says. In our repeats of gradients over 0.3 × 10²¹ V/m² that passed our other checks, our DFT code's and VASP's sizes differed by over a quarter at 17 of 48 sites of Ni and 12 of 44 of Ir, against 4% of all others.", "At Zr, Ti1, Ti2, Ni1, Ni2 and Ni3, a coarser mesh of k-points may change the gradient by up to a quarter, or by 0.04 × 10²¹ V/m² where it is small.", "Where the asymmetry is near 1, Vzz's sign and axis say little."]}, "run_times": {"this_property": ["Our DFT code, r²SCAN single point with electric field gradients, 2 runs (11 atoms): 50 s (512 k-points) and 55 s (1,092 k-points) on 16 vCPUs (Intel Xeon).", "Our DFT code, r²SCAN single point (11 atoms, 512 k-points): 21 s on 16 vCPUs (AMD EPYC).", "Together these used 34 vCPU-minutes."]}}